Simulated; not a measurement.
{"formula": "Ra2MnB6O12", "space_group": "R-3", "property": "magnetic ordering temperature, exchange couplings and magnons", "method": {"name": "r²SCAN+U (U = 1.7 eV on Mn) fit to collinear orders' energies, with a classical Monte Carlo", "program": "The DFT code and UppASD 6.0.2", "known_error": "On oxides and fluorides with a U it was mostly too low, and came within a quarter of the measured ordering temperature for 7 of 9 in our first test but only 1 of 11 in a second, where it gave 0.1 to 2 times the measured one, and it was far too high for a ferromagnetic iodide."}, "notes": ["These values belong to the calculated collinear order, which may well not be the real one, and another order would have others.", "The couplings are from the energies of collinear orders, with the relaxed crystal held. 6 runs were made, in cells of up to 42 atoms. The k-meshes have 24 to 25 points.", "The model leaves out anisotropy, which can hold a collinear order against a small gain.", "The Curie–Weiss temperature is much rougher than an ordering temperature, and can have the wrong sign where couplings compete.", "A coupling's neighbours are the number of such pairs that an atom of its first site has, on average.", "With the same couplings, quantum spins S would have mean-field and Curie–Weiss temperatures (S + 1)/S times as large as these classical ones.", "With a U the couplings and magnons may still be too strong. Classical spins order too low, which can hide that in the temperature.", "The values leave out spin–orbit coupling.", "The remaining notes are on the crystal's structure and ground state.", "Nearly all the compounds of Ra from which the hull is built are copies of like elements' compounds, so a missing competing phase is likelier than usual.", "In our tests on oxides of divalent Mn or Ni, the gap in r²SCAN with a U was mostly too narrow, by up to 1.8 eV.", "r²SCAN+U can choose the wrong magnetic order, or give one to a crystal that really has none."], "caution": "Some of these results are doubtful; see the notes after them.", "structure": {"cell": {"a": 7.223, "c": 17.085}, "sites": [["Ra", "6c", 0, 0, 0.213], ["Mn", "3a", 0, 0, 0], ["B", "18f", 0.0555, 0.2202, 0.588], ["O", "18f", 0.0121, 0.7664, 0.0813], ["O", "18f", 0.0525, 0.2111, 0.4109]], "relaxed_in": "r²SCAN+U (U = 1.7 eV on Mn)", "starting_structure": "a guess, made by putting other elements into another crystal's structure, with its cell estimated from like compounds, by learned potentials and a fit to DFT's volumes"}, "values": {"curie_temperature_K": null, "mean_field_temperature_K": null, "curie_weiss_temperature_K": -0.57, "model_keeps_the_order": false, "magnon_bandwidth_meV": null, "mean_spins_with_what_they_induce_μB": {"Mn": 5.0}, "chief_couplings": [{"pair": "Mn–Mn", "distance_Å": 7.06, "neighbours": 6, "J_meV": 0.0}, {"pair": "Mn–Mn", "distance_Å": 7.22, "neighbours": 6, "J_meV": -0.02}]}, "ground_state": {"method": "r²SCAN+U", "program": "dft", "energy_above_hull_meV_per_atom": 0, "magnetic_order": "ferromagnetic", "kind_of_order_is_decided_in_this_method": false}, "notes_on_the_results": {"notes": ["They are fitted to E = −Σ J e·e over pairs of unit vectors, so a positive J favours parallel spins. There are 2 couplings, out to 7.2 Å, which take in those of longer bonds. The fit misses the energies by 0.00 meV per spin, where those energies span 0.10 meV per spin. One of the orders lies 0.10 meV per spin below the calculated order.", "All of one atom's couplings add up to: Mn −0.15 meV.", "Cooled in UppASD, the model ends in a spiral or canted state, 0.11 meV per spin below this order. In that state the Mn–Mn pairs at 7.06 Å that are parallel in this order have a mean cosine of −0.06, and the Mn–Mn pairs at 7.22 Å that are parallel in this order have a mean cosine of −0.49.", "In a classical Monte Carlo (UppASD) the cooled state orders at 0.08 K, against 0.25 K in mean field. Since that state isn't the collinear order that was calculated, neither of its temperatures is given as a value. In one direction the order has next to no stiffness, so the Monte Carlo's figure depends much on the shape of the sample that was simulated, and isn't given as a value.", "The remaining notes are on the crystal's structure and ground state.", "The magnetic order is undecided, since the lowest states are too close to rank with confidence. The spins lie 7.1 Å or more apart and hardly couple, so they would be paramagnetic at all but the lowest temperatures.", "The gap depends on the order: in r²SCAN+U and on the same k-points, another state, with opposed spins and no net moment, has a gap that is 0.11 eV wider."]}, "run_times": {"this_property": ["r²SCAN+U single point, 6 runs (42 atoms, spin-polarised): from 20 s (25 k-points) to 80 s (24 k-points) on 16 vCPUs, summing to 4.1 min.", "UppASD, classical Heisenberg Monte Carlo temperature scan with the model's ground state (1 spin and 6 couplings per cell, supercells of some thousands of spins): 46 s on 16 vCPUs (AMD EPYC).", "Together these used 77 vCPU-minutes."]}}